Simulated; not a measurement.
{"material": "amorphous Lu₂Si₂O₇ on 4H-SiC", "family": "amorphous insulators on GaN and silicon carbide", "design": {"channel": "4H-SiC", "host": "Si", "guest": "Lu", "share": 0.5, "nitrogen": 0}, "what": "one periodic stack of amorphous Lu₂Si₂O₇ and 4H-SiC(0001), with two interfaces", "formula": "Lu18C120H24O75Si138", "method": "Quenched from the melt with the learned potential PET-MAD, and partly relaxed in r²SCAN with the channel's inner planes held. The barriers use this stack's line-up, HSE06 edges for the channel, and dielectric-dependent PBE0 edges for the vibrating glass. The channel is two mirrored halves, whose backs are capped with hydrogen and face each other across a gap.", "check_against_measurements": {"summary": "Barriers for holes were compared with 18 photoemission values from three groups, mostly of simple oxides on GaN. A change of insulator within one group's values was 0.63 eV off, against 1.03 eV for predicting no change, but among the metal oxides alone it was hardly better than predicting no change. Barriers for electrons failed the same check (1.6 eV off, no better than no change), and oxynitrides, the interface's own dipole and the other properties are unchecked.", "properties": {"barrier for holes": {"bar": "missed, with an error in a change of 0.63 eV, where 0.5 was allowed and predicting no change gives 1.03", "least_change_taken_as_resolved": "0.65 eV"}}, "failed": {"barrier for electrons": "an error in a change of 1.63 eV, against a bar of 0.50 and 1.60 for predicting no change"}}, "known_limit": "Against 12 measured cases on GaN and SiC, ten of this method's conduction edges were within about 0.8 eV, as often high as low. MgO's was about 3 eV too low, and that of an oxide of Al and Ti 1.5 eV too high. So a change in the barrier for electrons between insulators was no better than predicting none.", "caveats": ["By our own rule, a cell is partly crystallised if its cations' strongest Bragg peak is over half a perfect crystal's. Glassy ones have 0.15 to 0.4 of it, and some lie between.", "The hybrid's gaps of these glasses can miss those of real films by about 2 eV either way. Silica's is 9.9 eV against a measured 8.9 (Afanas'ev and Stesmans, 2000), and MgO's barriers on GaN are 2.3 eV for holes and 0.1 for electrons, against a measured 1.2 and 2.8 (Supardan and colleagues, 2019)."], "against_photoemission": "This very pair wasn't compared. In the check's SiO₂ on 4H-SiC, the insulator's conduction edge over the channel's valence edge is 0.13 eV above one group's measured value, and the barrier for holes is 0.88 eV above one group's measured value. This design may miss by another amount.", "quench_ps": 13.8, "partly_crystallised": false, "strongest_bragg_peak_of_the_cations": 0.274, "barriers_ev": {"electrons": 1.649, "holes": 2.632}, "r2scan_gap_at_one_k_point_ev": 2.968, "largest_force_left_ev_angstrom": 0.11, "structure_from_learned_potential": {"lattice_angstrom": [[9.228, 5.328, 0.0], [-9.228, 5.328, 0.0], [0.0, 0.0, 45.289]], "sites_fractional": [["Si", 0.9993, 0.5079, 0.6053], ["Si", 0.1641, 0.8398, 0.6021], ["Si", 0.9948, 0.0028, 0.6047], ["Si", 0.1623, 0.3367, 0.6065], ["Si", 0.3281, 0.6724, 0.6066], ["Si", 0.3304, 0.1721, 0.6034], ["Si", 0.5007, 0.503, 0.6044], ["Si", 0.6649, 0.8382, 0.6057], ["Si", 0.4952, 0.0056, 0.6074], ["Si", 0.6636, 0.3377, 0.6058], ["Si", 0.8325, 0.6708, 0.6049], ["Si", 0.8275, 0.1694, 0.604], ["C", 0.1641, 0.6706, 0.5906], ["C", 0.3323, 0.0049, 0.5909], ["C", 0.1621, 0.1711, 0.5912], ["C", 0.3307, 0.5046, 0.593], ["C", 0.4963, 0.8376, 0.5931], ["C", 0.4991, 0.3368, 0.5904], ["C", 0.6656, 0.6719, 0.5911], ["C", 0.8294, 0.0031, 0.5908], ["C", 0.6605, 0.1693, 0.5916], ["C", 0.832, 0.5025, 0.5918], ["C", 0.9974, 0.8378, 0.5905], ["C", 0.9977, 0.3391, 0.5922], ["Si", 0.1662, 0.6667, 0.5491], ["Si", 0.3339, 0.001, 0.5492], ["Si", 0.1656, 0.1676, 0.5495], ["Si", 0.3328, 0.501, 0.5502], ["Si", 0.4993, 0.8341, 0.5503], ["Si", 0.5004, 0.334, 0.5492], ["Si", 0.6665, 0.6678, 0.5496], ["Si", 0.8325, 0.0001, 0.5494], ["Si", 0.6649, 0.1668, 0.5498], ["Si", 0.8331, 0.5, 0.5497], ["Si", 0.9993, 0.8342, 0.5491], ["Si", 0.9999, 0.3346, 0.5498], ["C", 0.1667, 0.5, 0.5357], ["C", 0.3333, 0.8333, 0.5357], ["C", 0.1667, 1.0, 0.5357], ["C", 0.3333, 0.3333, 0.5357], ["C", 0.5, 0.6667, 0.5357], ["C", 0.5, 0.1667, 0.5357], ["C", 0.6667, 0.5, 0.5357], ["C", 0.8333, 0.8333, 0.5357], ["C", 0.6667, 1.0, 0.5357], ["C", 0.8333, 0.3333, 0.5357], ["C", 0.0, 0.6667, 0.5357], ["C", 0.0, 0.1667, 0.5357], ["Si", 0.1667, 0.5, 0.4939], ["Si", 0.3333, 0.8333, 0.4939], ["Si", 0.1667, 1.0, 0.4939], ["Si", 0.3333, 0.3333, 0.4939], ["Si", 0.5, 0.6667, 0.4939], ["Si", 0.5, 0.1667, 0.4939], ["Si", 0.6667, 0.5, 0.4939], ["Si", 0.8333, 0.8333, 0.4939], ["Si", 0.6667, 1.0, 0.4939], ["Si", 0.8333, 0.3333, 0.4939], ["Si", 0.0, 0.6667, 0.4939], ["Si", 0.0, 0.1667, 0.4939], ["C", 0.1667, 0.6667, 0.48], ["C", 0.3333, 0.0, 0.48], ["C", 0.1667, 0.1667, 0.48], ["C", 0.3333, 0.5, 0.48], ["C", 0.5, 0.8333, 0.48], ["C", 0.5, 0.3333, 0.48], ["C", 0.6667, 0.6667, 0.48], ["C", 0.8333, 0.0, 0.48], ["C", 0.6667, 0.1667, 0.48], ["C", 0.8333, 0.5, 0.48], ["C", 0.0, 0.8333, 0.48], ["C", 0.0, 0.3333, 0.48], ["Si", 0.1667, 0.6667, 0.4383], ["Si", 0.3333, 0.0, 0.4383], ["Si", 0.1667, 0.1667, 0.4383], ["Si", 0.3333, 0.5, 0.4383], ["Si", 0.5, 0.8333, 0.4383], ["Si", 0.5, 0.3333, 0.4383], ["Si", 0.6667, 0.6667, 0.4383], ["Si", 0.8333, 0.0, 0.4383], ["Si", 0.6667, 0.1667, 0.4383], ["Si", 0.8333, 0.5, 0.4383], ["Si", 0.0, 0.8333, 0.4383], ["Si", 0.0, 0.3333, 0.4383], ["C", 1.0, 0.5, 0.4245], ["C", 0.1667, 0.8333, 0.4245], ["C", 0.0, 0.0, 0.4245], ["C", 0.1667, 0.3333, 0.4245], ["C", 0.3333, 0.6667, 0.4245], ["C", 0.3333, 0.1667, 0.4245], ["C", 0.5, 0.5, 0.4245], ["C", 0.6667, 0.8333, 0.4245], ["C", 0.5, 1.0, 0.4245], ["C", 0.6667, 0.3333, 0.4245], ["C", 0.8333, 0.6667, 0.4245], ["C", 0.8333, 0.1667, 0.4245], ["Si", 1.0, 0.5, 0.3827], ["Si", 0.1667, 0.8333, 0.3827], ["Si", 0.0, 0.0, 0.3827], ["Si", 0.1667, 0.3333, 0.3827], ["Si", 0.3333, 0.6667, 0.3827], ["Si", 0.3333, 0.1667, 0.3827], ["Si", 0.5, 0.5, 0.3827], ["Si", 0.6667, 0.8333, 0.3827], ["Si", 0.5, 1.0, 0.3827], ["Si", 0.6667, 0.3333, 0.3827], ["Si", 0.8333, 0.6667, 0.3827], ["Si", 0.8333, 0.1667, 0.3827], ["C", 0.1667, 0.6667, 0.3688], ["C", 0.3333, 0.0, 0.3688], ["C", 0.1667, 0.1667, 0.3688], ["C", 0.3333, 0.5, 0.3688], ["C", 0.5, 0.8333, 0.3688], ["C", 0.5, 0.3333, 0.3688], ["C", 0.6667, 0.6667, 0.3688], ["C", 0.8333, 0.0, 0.3688], ["C", 0.6667, 0.1667, 0.3688], ["C", 0.8333, 0.5, 0.3688], ["C", 0.0, 0.8333, 0.3688], ["C", 0.0, 0.3333, 0.3688], ["H", 0.1667, 0.6667, 0.3452], ["H", 0.3333, 0.0, 0.3452], ["H", 0.1667, 0.1667, 0.3452], ["H", 0.3333, 0.5, 0.3452], ["H", 0.5, 0.8333, 0.3452], ["H", 0.5, 0.3333, 0.3452], ["H", 0.6667, 0.6667, 0.3452], ["H", 0.8333, 0.0, 0.3452], ["H", 0.6667, 0.1667, 0.3452], ["H", 0.8333, 0.5, 0.3452], ["H", 0.0, 0.8333, 0.3452], ["H", 0.0, 0.3333, 0.3452], ["Si", 0.9965, 0.4995, 0.0007], ["Si", 0.165, 0.834, 0.0008], ["Si", 1.0, 0.0007, 0.0008], ["Si", 0.1639, 0.3336, 0.999], ["Si", 0.3355, 0.6658, 0.9983], ["Si", 0.3313, 0.1664, 0.0008], ["Si", 0.5, 0.5025, 0.999], ["Si", 0.6695, 0.8334, 0.0005], ["Si", 0.4968, 0.9998, 0.0012], ["Si", 0.6664, 0.3352, 0.0019], ["Si", 0.8306, 0.6642, 0.0012], ["Si", 0.8233, 0.1636, 0.998], ["C", 0.1667, 0.6666, 0.0124], ["C", 0.3309, 0.9994, 0.0146], ["C", 0.1653, 0.1672, 0.0139], ["C", 0.3315, 0.4993, 0.0136], ["C", 0.5001, 0.8332, 0.0134], ["C", 0.4979, 0.3332, 0.0132], ["C", 0.6666, 0.6665, 0.0146], ["C", 0.8347, 0.0039, 0.013], ["C", 0.6637, 0.1664, 0.0143], ["C", 0.833, 0.5004, 0.0156], ["C", 0.9977, 0.8329, 0.014], ["C", 0.9935, 0.3304, 0.0125], ["Si", 0.167, 0.6665, 0.0552], ["Si", 0.3329, 0.9999, 0.0561], ["Si", 0.1665, 0.1671, 0.0557], ["Si", 0.3332, 0.5001, 0.0552], ["Si", 0.4997, 0.8326, 0.0554], ["Si", 0.4993, 0.3334, 0.0555], ["Si", 0.6664, 0.6665, 0.0558], ["Si", 0.834, 0.0014, 0.0554], ["Si", 0.6668, 0.1667, 0.0559], ["Si", 0.8334, 0.5001, 0.0565], ["Si", 0.9994, 0.8333, 0.0559], ["Si", 0.9984, 0.3324, 0.0551], ["C", 0.1667, 0.5, 0.0694], ["C", 0.3333, 0.8333, 0.0694], ["C", 0.1667, 1.0, 0.0694], ["C", 0.3333, 0.3333, 0.0694], ["C", 0.5, 0.6667, 0.0694], ["C", 0.5, 0.1667, 0.0694], ["C", 0.6667, 0.5, 0.0694], ["C", 0.8333, 0.8333, 0.0694], ["C", 0.6667, 1.0, 0.0694], ["C", 0.8333, 0.3333, 0.0694], ["C", 0.0, 0.6667, 0.0694], ["C", 0.0, 0.1667, 0.0694], ["Si", 0.1667, 0.5, 0.1112], ["Si", 0.3333, 0.8333, 0.1112], ["Si", 0.1667, 1.0, 0.1112], ["Si", 0.3333, 0.3333, 0.1112], ["Si", 0.5, 0.6667, 0.1112], ["Si", 0.5, 0.1667, 0.1112], ["Si", 0.6667, 0.5, 0.1112], ["Si", 0.8333, 0.8333, 0.1112], ["Si", 0.6667, 1.0, 0.1112], ["Si", 0.8333, 0.3333, 0.1112], ["Si", 0.0, 0.6667, 0.1112], ["Si", 0.0, 0.1667, 0.1112], ["C", 0.1667, 0.6667, 0.1251], ["C", 0.3333, 0.0, 0.1251], ["C", 0.1667, 0.1667, 0.1251], ["C", 0.3333, 0.5, 0.1251], ["C", 0.5, 0.8333, 0.1251], ["C", 0.5, 0.3333, 0.1251], ["C", 0.6667, 0.6667, 0.1251], ["C", 0.8333, 0.0, 0.1251], ["C", 0.6667, 0.1667, 0.1251], ["C", 0.8333, 0.5, 0.1251], ["C", 0.0, 0.8333, 0.1251], ["C", 0.0, 0.3333, 0.1251], ["Si", 0.1667, 0.6667, 0.1668], ["Si", 0.3333, 0.0, 0.1668], ["Si", 0.1667, 0.1667, 0.1668], ["Si", 0.3333, 0.5, 0.1668], ["Si", 0.5, 0.8333, 0.1668], ["Si", 0.5, 0.3333, 0.1668], ["Si", 0.6667, 0.6667, 0.1668], ["Si", 0.8333, 0.0, 0.1668], ["Si", 0.6667, 0.1667, 0.1668], ["Si", 0.8333, 0.5, 0.1668], ["Si", 0.0, 0.8333, 0.1668], ["Si", 0.0, 0.3333, 0.1668], ["C", 1.0, 0.5, 0.1806], ["C", 0.1667, 0.8333, 0.1806], ["C", 0.0, 0.0, 0.1806], ["C", 0.1667, 0.3333, 0.1806], ["C", 0.3333, 0.6667, 0.1806], ["C", 0.3333, 0.1667, 0.1806], ["C", 0.5, 0.5, 0.1806], ["C", 0.6667, 0.8333, 0.1806], ["C", 0.5, 1.0, 0.1806], ["C", 0.6667, 0.3333, 0.1806], ["C", 0.8333, 0.6667, 0.1806], ["C", 0.8333, 0.1667, 0.1806], ["Si", 1.0, 0.5, 0.2224], ["Si", 0.1667, 0.8333, 0.2224], ["Si", 0.0, 0.0, 0.2224], ["Si", 0.1667, 0.3333, 0.2224], ["Si", 0.3333, 0.6667, 0.2224], ["Si", 0.3333, 0.1667, 0.2224], ["Si", 0.5, 0.5, 0.2224], ["Si", 0.6667, 0.8333, 0.2224], ["Si", 0.5, 1.0, 0.2224], ["Si", 0.6667, 0.3333, 0.2224], ["Si", 0.8333, 0.6667, 0.2224], ["Si", 0.8333, 0.1667, 0.2224], ["C", 0.1667, 0.6667, 0.2363], ["C", 0.3333, 0.0, 0.2363], ["C", 0.1667, 0.1667, 0.2363], ["C", 0.3333, 0.5, 0.2363], ["C", 0.5, 0.8333, 0.2363], ["C", 0.5, 0.3333, 0.2363], ["C", 0.6667, 0.6667, 0.2363], ["C", 0.8333, 0.0, 0.2363], ["C", 0.6667, 0.1667, 0.2363], ["C", 0.8333, 0.5, 0.2363], ["C", 0.0, 0.8333, 0.2363], ["C", 0.0, 0.3333, 0.2363], ["H", 0.1667, 0.6667, 0.2599], ["H", 0.3333, 0.0, 0.2599], ["H", 0.1667, 0.1667, 0.2599], ["H", 0.3333, 0.5, 0.2599], ["H", 0.5, 0.8333, 0.2599], ["H", 0.5, 0.3333, 0.2599], ["H", 0.6667, 0.6667, 0.2599], ["H", 0.8333, 0.0, 0.2599], ["H", 0.6667, 0.1667, 0.2599], ["H", 0.8333, 0.5, 0.2599], ["H", 0.0, 0.8333, 0.2599], ["H", 0.0, 0.3333, 0.2599], ["O", 0.4736, 0.2372, 0.6868], ["O", 0.6888, 0.8403, 0.9653], ["Lu", 0.0567, 0.8182, 0.7243], ["Si", 0.8948, 0.7095, 0.8129], ["Lu", 0.3064, 0.0271, 0.6731], ["O", 0.581, 0.4359, 0.7503], ["Si", 0.8419, 0.1896, 0.8019], ["O", 0.0171, 0.9969, 0.9631], ["Si", 0.9013, 0.4533, 0.8902], ["Lu", 0.5382, 0.6772, 0.9341], ["Lu", 0.7126, 0.3524, 0.8254], ["Si", 0.987, 0.0146, 0.6761], ["O", 0.242, 0.1437, 0.867], ["O", 0.8956, 0.0922, 0.6865], ["O", 0.5292, 0.2238, 0.8555], ["O", 0.1104, 0.4378, 0.7068], ["O", 0.359, 0.4921, 0.9092], ["Lu", 0.9898, 0.2507, 0.8676], ["O", 0.7396, 0.2559, 0.6891], ["O", 0.863, 0.5551, 0.7985], ["O", 0.0416, 0.1384, 0.9029], ["O", 0.5124, 0.5167, 0.964], ["O", 0.5257, 0.3327, 0.8051], ["O", 0.3788, 0.9618, 0.8774], ["Si", 0.2237, 0.1475, 0.7404], ["O", 0.1555, 0.3377, 0.6431], ["O", 0.2416, 0.3047, 0.7281], ["O", 0.6895, 0.3529, 0.9659], ["O", 0.1576, 0.1184, 0.683], ["O", 0.1626, 0.7539, 0.6893], ["O", 0.6227, 0.9502, 0.9201], ["O", 0.9786, 0.5009, 0.9636], ["O", 0.2532, 0.0309, 0.7226], ["O", 0.6678, 0.3465, 0.642], ["Lu", 0.3283, 0.1384, 0.8225], ["O", 0.1125, 0.0986, 0.8103], ["O", 0.7037, 0.1329, 0.8241], ["Lu", 0.6213, 0.0722, 0.8704], ["O", 0.0685, 0.7878, 0.8222], ["O", 0.8189, 0.1701, 0.6394], ["O", 0.8342, 0.6421, 0.965], ["O", 0.1205, 0.4373, 0.764], ["O", 0.8103, 0.2943, 0.7808], ["O", 0.5093, 0.4963, 0.64], ["Lu", 0.1959, 0.7606, 0.8626], ["O", 0.4884, 0.0098, 0.6444], ["Si", 0.6251, 0.0756, 0.9407], ["Si", 0.4963, 0.6748, 0.7139], ["O", 0.164, 0.8564, 0.9645], ["O", 0.1514, 0.3326, 0.9638], ["Si", 0.9864, 0.0119, 0.7871], ["O", 0.606, 0.1745, 0.9162], ["O", 0.4979, 0.0137, 0.9653], ["O", 0.3235, 0.9562, 0.8042], ["O", 0.5074, 0.6839, 0.8666], ["O", 0.9921, 0.2988, 0.8203], ["O", 0.8142, 0.4835, 0.9165], ["Lu", 0.6834, 0.6756, 0.6672], ["O", 0.7724, 0.6602, 0.8372], ["O", 0.6872, 0.4861, 0.6932], ["Si", 0.4622, 0.3744, 0.7769], ["O", 0.1672, 0.8347, 0.6389], ["Si", 0.1615, 0.6939, 0.6563], ["Lu", 0.9509, 0.4995, 0.7625], ["O", 0.5525, 0.8375, 0.7034], ["Si", 0.3481, 0.5675, 0.8781], ["Lu", 0.3323, 0.3433, 0.6702], ["Si", 0.6425, 0.3243, 0.6775], ["Lu", 0.7452, 0.8001, 0.8661], ["Si", 0.1678, 0.0003, 0.9514], ["O", 0.0223, 0.5343, 0.6438], ["O", 0.3275, 0.1746, 0.6389], ["Lu", 0.663, 0.0091, 0.6723], ["O", 0.3862, 0.4622, 0.7875], ["O", 0.9871, 0.5972, 0.8717], ["Lu", 0.9675, 0.3172, 0.6722], ["O", 0.7851, 0.1405, 0.9608], ["O", 0.8664, 0.0652, 0.7867], ["O", 0.8615, 0.6065, 0.7356], ["O", 0.1248, 0.7403, 0.7658], ["O", 0.3098, 0.1449, 0.9642], ["O", 0.8074, 0.3181, 0.8676], ["O", 0.9813, 0.9931, 0.6403], ["Si", 0.1016, 0.0419, 0.8871], ["O", 0.9836, 0.8948, 0.8734], ["O", 0.4496, 0.5603, 0.6873], ["Si", 0.2095, 0.444, 0.7342], ["Si", 0.1949, 0.7951, 0.7985], ["O", 0.9254, 0.8572, 0.6921], ["Lu", 0.4155, 0.1573, 0.8949], ["Si", 0.6943, 0.5495, 0.7271], ["O", 0.3366, 0.2071, 0.768], ["Si", 0.8267, 0.4966, 0.9514], ["O", 0.34, 0.6635, 0.9623], ["O", 0.8967, 0.8341, 0.7906], ["O", 0.8001, 0.0305, 0.8721], ["O", 0.7386, 0.7699, 0.9114], ["O", 0.3637, 0.5987, 0.7372], ["O", 0.2272, 0.6778, 0.8161], ["Lu", 0.2176, 0.4717, 0.8088], ["O", 0.9978, 0.3877, 0.9047], ["O", 0.1848, 0.0086, 0.916], ["O", 0.2341, 0.4407, 0.8554], ["O", 0.2636, 0.6493, 0.8913], ["Lu", 0.1807, 0.491, 0.9333], ["O", 0.3005, 0.6823, 0.6432], ["O", 0.0586, 0.0349, 0.753], ["Lu", 0.8372, 0.9797, 0.9274], ["O", 0.6537, 0.6774, 0.723], ["O", 0.8339, 0.6699, 0.6401], ["O", 0.6657, 0.8425, 0.6424]]}, "structure_after_r2scan": {"lattice_angstrom": [[9.228, 5.328, 0.0], [-9.228, 5.328, 0.0], [0.0, 0.0, 45.289]], "sites_fractional": [["Si", 1.0, 0.5034, 0.605], ["Si", 0.1649, 0.8353, 0.6023], ["Si", 0.9968, 0.9992, 0.605], ["Si", 0.1642, 0.333, 0.6064], ["Si", 0.3298, 0.6683, 0.6061], ["Si", 0.3317, 0.1682, 0.6033], ["Si", 0.5019, 0.5, 0.6044], ["Si", 0.6665, 0.8344, 0.6055], ["Si", 0.4977, 0.0018, 0.6073], ["Si", 0.6656, 0.3343, 0.6055], ["Si", 0.8333, 0.6669, 0.6047], ["Si", 0.8294, 0.1656, 0.6041], ["C", 0.1651, 0.6673, 0.5904], ["C", 0.3334, 0.001, 0.5911], ["C", 0.1634, 0.1675, 0.5912], ["C", 0.3319, 0.5014, 0.5927], ["C", 0.498, 0.8344, 0.5929], ["C", 0.5003, 0.3337, 0.5905], ["C", 0.6665, 0.6686, 0.591], ["C", 0.8315, 1.0, 0.5909], ["C", 0.6627, 0.1664, 0.5916], ["C", 0.833, 0.4994, 0.5915], ["C", 0.9989, 0.8346, 0.5906], ["C", 0.999, 0.3355, 0.5922], ["Si", 0.1662, 0.6662, 0.5491], ["Si", 0.3341, 0.0003, 0.5494], ["Si", 0.1656, 0.1669, 0.5496], ["Si", 0.333, 0.5003, 0.5502], ["Si", 0.4996, 0.8335, 0.5503], ["Si", 0.5005, 0.3334, 0.5493], ["Si", 0.6667, 0.6672, 0.5496], ["Si", 0.8329, 0.9995, 0.5495], ["Si", 0.6651, 0.1662, 0.5498], ["Si", 0.8333, 0.4995, 0.5497], ["Si", 0.9995, 0.8337, 0.5492], ["Si", 1.0, 0.3339, 0.5499], ["C", 0.1667, 0.5, 0.5357], ["C", 0.3333, 0.8333, 0.5357], ["C", 0.1667, 1.0, 0.5357], ["C", 0.3333, 0.3333, 0.5357], ["C", 0.5, 0.6667, 0.5357], ["C", 0.5, 0.1667, 0.5357], ["C", 0.6667, 0.5, 0.5357], ["C", 0.8333, 0.8333, 0.5357], ["C", 0.6667, 1.0, 0.5357], ["C", 0.8333, 0.3333, 0.5357], ["C", 0.0, 0.6667, 0.5357], ["C", 0.0, 0.1667, 0.5357], ["Si", 0.1667, 0.5, 0.4939], ["Si", 0.3333, 0.8333, 0.4939], ["Si", 0.1667, 1.0, 0.4939], ["Si", 0.3333, 0.3333, 0.4939], ["Si", 0.5, 0.6667, 0.4939], ["Si", 0.5, 0.1667, 0.4939], ["Si", 0.6667, 0.5, 0.4939], ["Si", 0.8333, 0.8333, 0.4939], ["Si", 0.6667, 1.0, 0.4939], ["Si", 0.8333, 0.3333, 0.4939], ["Si", 0.0, 0.6667, 0.4939], ["Si", 0.0, 0.1667, 0.4939], ["C", 0.1667, 0.6667, 0.48], ["C", 0.3333, 0.0, 0.48], ["C", 0.1667, 0.1667, 0.48], ["C", 0.3333, 0.5, 0.48], ["C", 0.5, 0.8333, 0.48], ["C", 0.5, 0.3333, 0.48], ["C", 0.6667, 0.6667, 0.48], ["C", 0.8333, 0.0, 0.48], ["C", 0.6667, 0.1667, 0.48], ["C", 0.8333, 0.5, 0.48], ["C", 0.0, 0.8333, 0.48], ["C", 0.0, 0.3333, 0.48], ["Si", 0.1667, 0.6667, 0.4383], ["Si", 0.3333, 0.0, 0.4383], ["Si", 0.1667, 0.1667, 0.4383], ["Si", 0.3333, 0.5, 0.4383], ["Si", 0.5, 0.8333, 0.4383], ["Si", 0.5, 0.3333, 0.4383], ["Si", 0.6667, 0.6667, 0.4383], ["Si", 0.8333, 0.0, 0.4383], ["Si", 0.6667, 0.1667, 0.4383], ["Si", 0.8333, 0.5, 0.4383], ["Si", 0.0, 0.8333, 0.4383], ["Si", 0.0, 0.3333, 0.4383], ["C", 1.0, 0.5, 0.4245], ["C", 0.1667, 0.8333, 0.4245], ["C", 0.0, 0.0, 0.4245], ["C", 0.1667, 0.3333, 0.4245], ["C", 0.3333, 0.6667, 0.4245], ["C", 0.3333, 0.1667, 0.4245], ["C", 0.5, 0.5, 0.4245], ["C", 0.6667, 0.8333, 0.4245], ["C", 0.5, 1.0, 0.4245], ["C", 0.6667, 0.3333, 0.4245], ["C", 0.8333, 0.6667, 0.4245], ["C", 0.8333, 0.1667, 0.4245], ["Si", 1.0, 0.5, 0.3827], ["Si", 0.1667, 0.8333, 0.3827], ["Si", 0.0, 0.0, 0.3827], ["Si", 0.1667, 0.3333, 0.3827], ["Si", 0.3333, 0.6667, 0.3827], ["Si", 0.3333, 0.1667, 0.3827], ["Si", 0.5, 0.5, 0.3827], ["Si", 0.6667, 0.8333, 0.3827], ["Si", 0.5, 1.0, 0.3827], ["Si", 0.6667, 0.3333, 0.3827], ["Si", 0.8333, 0.6667, 0.3827], ["Si", 0.8333, 0.1667, 0.3827], ["C", 0.1667, 0.6667, 0.3688], ["C", 0.3333, 0.0, 0.3688], ["C", 0.1667, 0.1667, 0.3688], ["C", 0.3333, 0.5, 0.3688], ["C", 0.5, 0.8333, 0.3688], ["C", 0.5, 0.3333, 0.3688], ["C", 0.6667, 0.6667, 0.3688], ["C", 0.8333, 0.0, 0.3688], ["C", 0.6667, 0.1667, 0.3688], ["C", 0.8333, 0.5, 0.3688], ["C", 0.0, 0.8333, 0.3688], ["C", 0.0, 0.3333, 0.3688], ["H", 0.1667, 0.6667, 0.3452], ["H", 0.3333, 0.0, 0.3452], ["H", 0.1667, 0.1667, 0.3452], ["H", 0.3333, 0.5, 0.3452], ["H", 0.5, 0.8333, 0.3452], ["H", 0.5, 0.3333, 0.3452], ["H", 0.6667, 0.6667, 0.3452], ["H", 0.8333, 0.0, 0.3452], ["H", 0.6667, 0.1667, 0.3452], ["H", 0.8333, 0.5, 0.3452], ["H", 0.0, 0.8333, 0.3452], ["H", 0.0, 0.3333, 0.3452], ["Si", 0.9998, 0.4981, 0.0008], ["Si", 0.1679, 0.8322, 0.001], ["Si", 0.0036, 0.9989, 0.0006], ["Si", 0.1662, 0.3309, 0.9993], ["Si", 0.3388, 0.6651, 0.9983], ["Si", 0.3345, 0.1654, 0.0009], ["Si", 0.5027, 0.5012, 0.9988], ["Si", 0.6727, 0.8319, 0.0003], ["Si", 0.4996, 0.9986, 0.001], ["Si", 0.6691, 0.3338, 0.0015], ["Si", 0.8332, 0.662, 0.0007], ["Si", 0.8269, 0.1619, 0.9983], ["C", 0.1694, 0.6653, 0.0125], ["C", 0.3341, 0.9983, 0.0146], ["C", 0.1679, 0.1655, 0.0141], ["C", 0.3339, 0.498, 0.0135], ["C", 0.5031, 0.8326, 0.0132], ["C", 0.5008, 0.3324, 0.0131], ["C", 0.6693, 0.6651, 0.0144], ["C", 0.8378, 0.0022, 0.013], ["C", 0.6662, 0.1653, 0.0141], ["C", 0.8354, 0.4989, 0.0155], ["C", 0.9996, 0.8309, 0.0139], ["C", 0.9964, 0.3292, 0.0126], ["Si", 0.1674, 0.6663, 0.0552], ["Si", 0.3335, 0.9997, 0.056], ["Si", 0.1668, 0.1667, 0.0556], ["Si", 0.3336, 0.4998, 0.055], ["Si", 0.5002, 0.8325, 0.0552], ["Si", 0.4997, 0.3332, 0.0553], ["Si", 0.6669, 0.6662, 0.0556], ["Si", 0.8347, 0.001, 0.0553], ["Si", 0.667, 0.1665, 0.0557], ["Si", 0.8337, 0.4998, 0.0563], ["Si", 0.9994, 0.8327, 0.0557], ["Si", 0.9986, 0.332, 0.055], ["C", 0.1667, 0.5, 0.0694], ["C", 0.3333, 0.8333, 0.0694], ["C", 0.1667, 1.0, 0.0694], ["C", 0.3333, 0.3333, 0.0694], ["C", 0.5, 0.6667, 0.0694], ["C", 0.5, 0.1667, 0.0694], ["C", 0.6667, 0.5, 0.0694], ["C", 0.8333, 0.8333, 0.0694], ["C", 0.6667, 1.0, 0.0694], ["C", 0.8333, 0.3333, 0.0694], ["C", 0.0, 0.6667, 0.0694], ["C", 0.0, 0.1667, 0.0694], ["Si", 0.1667, 0.5, 0.1112], ["Si", 0.3333, 0.8333, 0.1112], ["Si", 0.1667, 1.0, 0.1112], ["Si", 0.3333, 0.3333, 0.1112], ["Si", 0.5, 0.6667, 0.1112], ["Si", 0.5, 0.1667, 0.1112], ["Si", 0.6667, 0.5, 0.1112], ["Si", 0.8333, 0.8333, 0.1112], ["Si", 0.6667, 1.0, 0.1112], ["Si", 0.8333, 0.3333, 0.1112], ["Si", 0.0, 0.6667, 0.1112], ["Si", 0.0, 0.1667, 0.1112], ["C", 0.1667, 0.6667, 0.1251], ["C", 0.3333, 0.0, 0.1251], ["C", 0.1667, 0.1667, 0.1251], ["C", 0.3333, 0.5, 0.1251], ["C", 0.5, 0.8333, 0.1251], ["C", 0.5, 0.3333, 0.1251], ["C", 0.6667, 0.6667, 0.1251], ["C", 0.8333, 0.0, 0.1251], ["C", 0.6667, 0.1667, 0.1251], ["C", 0.8333, 0.5, 0.1251], ["C", 0.0, 0.8333, 0.1251], ["C", 0.0, 0.3333, 0.1251], ["Si", 0.1667, 0.6667, 0.1668], ["Si", 0.3333, 0.0, 0.1668], ["Si", 0.1667, 0.1667, 0.1668], ["Si", 0.3333, 0.5, 0.1668], ["Si", 0.5, 0.8333, 0.1668], ["Si", 0.5, 0.3333, 0.1668], ["Si", 0.6667, 0.6667, 0.1668], ["Si", 0.8333, 0.0, 0.1668], ["Si", 0.6667, 0.1667, 0.1668], ["Si", 0.8333, 0.5, 0.1668], ["Si", 0.0, 0.8333, 0.1668], ["Si", 0.0, 0.3333, 0.1668], ["C", 1.0, 0.5, 0.1806], ["C", 0.1667, 0.8333, 0.1806], ["C", 0.0, 0.0, 0.1806], ["C", 0.1667, 0.3333, 0.1806], ["C", 0.3333, 0.6667, 0.1806], ["C", 0.3333, 0.1667, 0.1806], ["C", 0.5, 0.5, 0.1806], ["C", 0.6667, 0.8333, 0.1806], ["C", 0.5, 1.0, 0.1806], ["C", 0.6667, 0.3333, 0.1806], ["C", 0.8333, 0.6667, 0.1806], ["C", 0.8333, 0.1667, 0.1806], ["Si", 1.0, 0.5, 0.2224], ["Si", 0.1667, 0.8333, 0.2224], ["Si", 0.0, 0.0, 0.2224], ["Si", 0.1667, 0.3333, 0.2224], ["Si", 0.3333, 0.6667, 0.2224], ["Si", 0.3333, 0.1667, 0.2224], ["Si", 0.5, 0.5, 0.2224], ["Si", 0.6667, 0.8333, 0.2224], ["Si", 0.5, 1.0, 0.2224], ["Si", 0.6667, 0.3333, 0.2224], ["Si", 0.8333, 0.6667, 0.2224], ["Si", 0.8333, 0.1667, 0.2224], ["C", 0.1667, 0.6667, 0.2363], ["C", 0.3333, 0.0, 0.2363], ["C", 0.1667, 0.1667, 0.2363], ["C", 0.3333, 0.5, 0.2363], ["C", 0.5, 0.8333, 0.2363], ["C", 0.5, 0.3333, 0.2363], ["C", 0.6667, 0.6667, 0.2363], ["C", 0.8333, 0.0, 0.2363], ["C", 0.6667, 0.1667, 0.2363], ["C", 0.8333, 0.5, 0.2363], ["C", 0.0, 0.8333, 0.2363], ["C", 0.0, 0.3333, 0.2363], ["H", 0.1667, 0.6667, 0.2599], ["H", 0.3333, 0.0, 0.2599], ["H", 0.1667, 0.1667, 0.2599], ["H", 0.3333, 0.5, 0.2599], ["H", 0.5, 0.8333, 0.2599], ["H", 0.5, 0.3333, 0.2599], ["H", 0.6667, 0.6667, 0.2599], ["H", 0.8333, 0.0, 0.2599], ["H", 0.6667, 0.1667, 0.2599], ["H", 0.8333, 0.5, 0.2599], ["H", 0.0, 0.8333, 0.2599], ["H", 0.0, 0.3333, 0.2599], ["O", 0.4811, 0.2293, 0.6861], ["O", 0.6946, 0.8374, 0.9652], ["Lu", 0.0635, 0.8009, 0.7245], ["Si", 0.9111, 0.6895, 0.8115], ["Lu", 0.3134, 0.0191, 0.6721], ["O", 0.5961, 0.4106, 0.7494], ["Si", 0.8607, 0.163, 0.8025], ["O", 0.0252, 0.995, 0.9626], ["Si", 0.9126, 0.4402, 0.8905], ["Lu", 0.5499, 0.6761, 0.9333], ["Lu", 0.7291, 0.3254, 0.8242], ["Si", 0.9934, 0.0049, 0.6766], ["O", 0.2562, 0.1278, 0.8658], ["O", 0.9001, 0.0816, 0.6865], ["O", 0.5461, 0.2044, 0.8546], ["O", 0.1271, 0.4191, 0.7065], ["O", 0.3657, 0.4782, 0.911], ["Lu", 0.0065, 0.2392, 0.8689], ["O", 0.7473, 0.2489, 0.6887], ["O", 0.8755, 0.5313, 0.7984], ["O", 0.0591, 0.1253, 0.9024], ["O", 0.517, 0.5148, 0.9638], ["O", 0.542, 0.2993, 0.8031], ["O", 0.3924, 0.9465, 0.8769], ["Si", 0.2384, 0.1293, 0.7386], ["O", 0.1595, 0.3318, 0.643], ["O", 0.2611, 0.2912, 0.7283], ["O", 0.6944, 0.3509, 0.9654], ["O", 0.1633, 0.1105, 0.6838], ["O", 0.1646, 0.7351, 0.6893], ["O", 0.6298, 0.9419, 0.9202], ["O", 0.9848, 0.4983, 0.9635], ["O", 0.2649, 0.0116, 0.7204], ["O", 0.6726, 0.3406, 0.6416], ["Lu", 0.3448, 0.1101, 0.8217], ["O", 0.1314, 0.0682, 0.8082], ["O", 0.7233, 0.1074, 0.8249], ["Lu", 0.6345, 0.0541, 0.8711], ["O", 0.0847, 0.7649, 0.8209], ["O", 0.8229, 0.1625, 0.6395], ["O", 0.8396, 0.6385, 0.9644], ["O", 0.1334, 0.4124, 0.7642], ["O", 0.8323, 0.2717, 0.7818], ["O", 0.5105, 0.4946, 0.64], ["Lu", 0.2098, 0.747, 0.8619], ["O", 0.4936, 0.0031, 0.6443], ["Si", 0.633, 0.068, 0.941], ["Si", 0.5116, 0.6608, 0.7159], ["O", 0.1694, 0.8529, 0.9647], ["O", 0.1529, 0.3245, 0.9641], ["Si", 0.0034, 0.9861, 0.7853], ["O", 0.6207, 0.168, 0.9157], ["O", 0.5027, 0.0102, 0.9647], ["O", 0.3425, 0.928, 0.8039], ["O", 0.5256, 0.6665, 0.87], ["O", 0.0114, 0.2688, 0.8211], ["O", 0.8261, 0.4758, 0.9161], ["Lu", 0.6883, 0.6709, 0.6678], ["O", 0.7916, 0.6557, 0.8357], ["O", 0.6985, 0.4786, 0.6925], ["Si", 0.4772, 0.3456, 0.7759], ["O", 0.1697, 0.8264, 0.6392], ["Si", 0.1637, 0.6837, 0.6559], ["Lu", 0.9654, 0.4777, 0.7621], ["O", 0.5714, 0.821, 0.7032], ["Si", 0.3612, 0.5506, 0.8793], ["Lu", 0.3365, 0.3356, 0.6701], ["Si", 0.6499, 0.3171, 0.677], ["Lu", 0.7662, 0.7873, 0.8673], ["Si", 0.1768, 0.9975, 0.9514], ["O", 0.0238, 0.5258, 0.6434], ["O", 0.3295, 0.1685, 0.6388], ["Lu", 0.6691, 0.9997, 0.6724], ["O", 0.4029, 0.4334, 0.7876], ["O", 0.001, 0.5826, 0.8716], ["Lu", 0.9747, 0.3075, 0.6723], ["O", 0.7906, 0.1361, 0.9609], ["O", 0.8815, 0.0369, 0.7868], ["O", 0.8742, 0.5851, 0.7352], ["O", 0.1393, 0.7158, 0.7651], ["O", 0.315, 0.1427, 0.9645], ["O", 0.8228, 0.3036, 0.8677], ["O", 0.987, 0.9878, 0.6407], ["Si", 0.1185, 0.0281, 0.8867], ["O", 0.0037, 0.8791, 0.873], ["O", 0.4631, 0.5441, 0.6897], ["Si", 0.225, 0.4267, 0.7344], ["Si", 0.2116, 0.7685, 0.7977], ["O", 0.9338, 0.8467, 0.6921], ["Lu", 0.4312, 0.1469, 0.894], ["Si", 0.7071, 0.5329, 0.7272], ["O", 0.3516, 0.1806, 0.7661], ["Si", 0.8335, 0.493, 0.9511], ["O", 0.3457, 0.6625, 0.9622], ["O", 0.9189, 0.8077, 0.7865], ["O", 0.8159, 0.0152, 0.8746], ["O", 0.7576, 0.7652, 0.9129], ["O", 0.3753, 0.5852, 0.7385], ["O", 0.2399, 0.6495, 0.8153], ["Lu", 0.2342, 0.4448, 0.8089], ["O", 0.0087, 0.376, 0.9057], ["O", 0.2008, 0.9999, 0.9162], ["O", 0.2519, 0.4237, 0.8562], ["O", 0.277, 0.6357, 0.8905], ["Lu", 0.1912, 0.4864, 0.9344], ["O", 0.3031, 0.6749, 0.6427], ["O", 0.0723, 0.0168, 0.7509], ["Lu", 0.8494, 0.9758, 0.9275], ["O", 0.6663, 0.6614, 0.7258], ["O", 0.8344, 0.6641, 0.6398], ["O", 0.6685, 0.8363, 0.6422]]}, "definitions": "The barrier for holes is the channel's valence edge less the insulator's, and that for electrons is the insulator's conduction edge less the channel's. By our own rule, the glass's valence edge passes over one filled level for every 20 anions, which in oxides usually puts it 0.2 to 0.7 eV under the highest, and with nitrogen can put it further. Its conduction edge passes over up to as many empty levels that are spread over fewer than ten atoms.", "run_times": ["r²SCAN and HSE06 on the channel's crystal (8 atoms): 8 s on 16 vCPUs (Intel Xeon).", "melt, quench and vibrations of the glass with PET-MAD, 6 runs (110 atoms): 1,744 to 3,877 s each on 4 vCPUs (AMD EPYC).", "r²SCAN relaxation of the glass in the DFT code, 6 runs (110 atoms): 116 to 485 s each on 16 vCPUs (AMD EPYC, Intel Xeon).", "levels of the glass in the DFT code, once with HSE06 and twice with dielectric-dependent PBE0, 6 runs (110 atoms): 393 to 853 s each on 16 vCPUs (AMD EPYC, Intel Xeon).", "melt and quench of the insulator on the channel with PET-MAD, 10 runs (279 atoms): 1,204 to 2,009 s each on 16 vCPUs (AMD EPYC).", "r²SCAN relaxation of the stack in the DFT code, 10 runs (375 atoms): 224 to 654 s each on 16 vCPUs (AMD EPYC, Intel Xeon)."]}